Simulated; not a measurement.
{"material": "GaN/Al₀.₃₇₅Ga₀.₆₂₅N on Al₀.₃₇₅Ga₀.₆₂₅N(0001)", "family": "junctions of wurtzite nitrides and oxides", "design": {"substrate": "Al0.375Ga0.625N", "face": "0001", "first": "GaN", "second": "Al0.375Ga0.625N"}, "junction": "GaN/Al₀.₃₇₅Ga₀.₆₂₅N on Al₀.₃₇₅Ga₀.₆₂₅N(0001)", "substrate": "Al0.375Ga0.625N", "face": "0001", "method": "VASP. Each layer is strained to the substrate's lattice and relaxed in r²SCAN+rVV10. Its band edges are HSE06's, plus the shift that spin–orbit coupling gives the valence edge in r²SCAN. A superlattice of the two, relaxed in r²SCAN, lines them up. An alloy's conduction edge is the centre of its lowest unfolded valley.", "check_against_measurements": {"summary": "Against ten measured wurtzite junctions, all with GaN or ZnO as one side, changes in the barrier for holes were worse than predicting none. That comes from ScAlN on GaN, which missed a second-hand value (Jin et al., 2020, as quoted by Lonergan et al., 2026) by 0.79 eV. Our DFT code gives the same barrier within 0.01, and the cause is unchecked. Scandium was left out of these rules after that was seen. The other nine missed by 0.07 on average, where their measured barriers average only 0.11 and none is over 0.25, so they miss the bar too. Of four barriers for electrons, two came out at about half the measured value, and one at over twice it. Larger barriers are unchecked, and the gaps weren't scored.", "properties": {"barrier for electrons": {"bar": "missed, with only four measured junctions against the six needed, which were 0.18 eV off on barriers that average 0.33", "least_change_taken_as_resolved": "0.35 eV"}, "barrier for holes": {"bar": "missed, with an error in a change of 0.25 eV, or 0.09 without one junction with scandium, where predicting no change has 0.17 and the bar is half of that", "least_change_taken_as_resolved": "0.35 eV"}}, "failed": {"barrier for holes, counting one junction with scandium, which was then left out of the family": "an error in a change of 0.25 eV, against a bar of 0.09 and 0.17 for predicting no change"}}, "limits": "The atoms are at rest and the interfaces abrupt. Each layer is taken as coherent and uniform, whether or not it could be grown so. This method's gaps are mostly too small, by up to about 0.3 eV in cubic III–V compounds, 0.5 in cubic II–VI ones and 0.9 in ZnO, so it can close a narrow gap that is really open. On this polar face the layers' polarisation gives them fields. The barriers are the steps at the interfaces, without those. An alloy's small cell can split its top valence bands without any strain, which lifts its valence edge. The small cell also mixes the valleys, so the conduction edge can lie 0.3 eV above the cell's lowest level, and is then uncertain by about 0.1. The line-up is the mean over two cuts of the alloy's cell, of which the first is shown.", "definition": "A barrier is the step in energy that a carrier meets in passing from the first layer into the second, as the mean of the superlattice's two interfaces. For electrons it is the second layer's conduction edge less the first's, and for holes the first layer's valence edge less the second's.", "barriers_eV": {"HSE06": {"electrons": 0.426, "holes": 0.327}, "HSE06 with spin–orbit coupling": {"electrons": 0.426, "holes": 0.328}}, "alignment_as_calculated": "of type I, with both carriers in the first layer, though its smaller barrier is near enough to zero for the method's error to change the type", "fields_along_0001_in_the_superlattices_layers_MV_per_cm": [-1.4, 1.8], "first_layer": {"material": "GaN", "cell": "four atoms", "unstrained_a_by_Vegards_law_A": 3.182, "mean_strain_in_plane_percent": -0.94, "strain_along_growth_axis_percent": 0.44, "mean_tensile_stress_in_plane_GPa": -4.4, "mean_bond_lengths_A": {"Ga–N": 1.937}, "band_gap_eV": {"HSE06": 3.278, "HSE06 with spin–orbit coupling": 3.276}, "HSE06_valleys_above_conduction_edge_eV": {"Γ": [0.0], "U": [2.1, 2.1, 2.1], "K": [2.92], "M": [3.21, 3.21, 3.21]}, "r2SCAN_splitting_of_top_two_valence_bands_eV": 0.005, "structure_before_relaxing": {"cell_A": [[3.152, 0.0, 0.0], [-1.576, 2.73, 0.0], [0.0, 0.0, 5.211]], "symbols": ["Ga", "N", "Ga", "N"], "positions_A": [[-0.0, 1.82, 1.303], [-0.0, 1.82, 3.257], [1.576, 0.91, 3.908], [1.576, 0.91, 0.651]]}, "structure_after_relaxing": {"cell_A": [[3.152, 0.0, 0.0], [-1.576, 2.73, 0.0], [0.0, 0.0, 5.204]], "symbols": ["Ga", "N", "Ga", "N"], "positions_A": [[0.0, 1.82, 1.303], [-0.0, 1.82, 3.251], [1.576, 0.91, 3.905], [1.576, 0.91, 0.649]]}}, "second_layer": {"material": "Al0.375Ga0.625N", "cell": "one special quasirandom structure of 32 atoms", "unstrained_a_by_Vegards_law_A": 3.152, "mean_strain_in_plane_percent": 0.0, "strain_along_growth_axis_percent": 0.16, "mean_tensile_stress_in_plane_GPa": 0.3, "mean_bond_lengths_A": {"Al–N": 1.895, "Ga–N": 1.944}, "band_gap_eV": {"HSE06": 4.031, "HSE06 with spin–orbit coupling": 4.03}, "HSE06_valleys_above_conduction_edge_eV": {"Γ": [0.0], "U": [1.65, 1.65, 1.66], "K": [2.25], "M": [2.52, 2.52, 2.52]}, "r2SCAN_splitting_of_top_two_valence_bands_by_strain_and_the_cells_low_symmetry_eV": 0.026, "structure_before_relaxing": {"cell_A": [[6.304, 0.0, 0.0], [-3.152, 5.459, 0.0], [0.0, 0.0, 10.204]], "symbols": ["Al", "N", "Ga", "N", "Ga", "N", "Al", "N", "Ga", "N", "Al", "N", "Ga", "N", "Ga", "N", "Ga", "N", "Ga", "N", "Ga", "N", "Al", "N", "Ga", "N", "Ga", "N", "Al", "N", "Al", "N"], "positions_A": [[-0.0, 1.82, 1.276], [-0.0, 1.82, 3.189], [1.576, 0.91, 3.826], [1.576, 0.91, 0.638], [-0.0, 1.82, 6.378], [-0.0, 1.82, 8.291], [1.576, 0.91, 8.928], [1.576, 0.91, 5.74], [-1.576, 4.55, 1.276], [-1.576, 4.55, 3.189], [-0.0, 3.64, 3.826], [-0.0, 3.64, 0.638], [-1.576, 4.55, 6.378], [-1.576, 4.55, 8.291], [-0.0, 3.64, 8.928], [-0.0, 3.64, 5.74], [3.152, 1.82, 1.276], [3.152, 1.82, 3.189], [4.728, 0.91, 3.826], [4.728, 0.91, 0.638], [3.152, 1.82, 6.378], [3.152, 1.82, 8.291], [4.728, 0.91, 8.928], [4.728, 0.91, 5.74], [1.576, 4.55, 1.276], [1.576, 4.55, 3.189], [3.152, 3.64, 3.826], [3.152, 3.64, 0.638], [1.576, 4.55, 6.378], [1.576, 4.55, 8.291], [3.152, 3.64, 8.928], [3.152, 3.64, 5.74]]}, "structure_after_relaxing": {"cell_A": [[6.304, 0.0, 0.0], [-3.152, 5.459, 0.0], [0.0, 0.0, 10.22]], "symbols": ["Al", "N", "Ga", "N", "Ga", "N", "Al", "N", "Ga", "N", "Al", "N", "Ga", "N", "Ga", "N", "Ga", "N", "Ga", "N", "Ga", "N", "Al", "N", "Ga", "N", "Ga", "N", "Al", "N", "Al", "N"], "positions_A": [[-0.002, 1.816, 1.258], [-0.003, 1.859, 3.161], [1.571, 0.914, 3.815], [1.538, 0.928, 0.618], [-0.001, 1.824, 6.393], [0.001, 1.781, 8.342], [1.573, 0.911, 8.943], [1.578, 0.913, 5.758], [-1.58, 4.55, 1.263], [-1.544, 4.528, 3.218], [0.002, 3.634, 3.821], [0.002, 3.601, 0.66], [-1.57, 4.547, 6.391], [-1.606, 4.571, 8.346], [0.005, 3.64, 8.937], [0.036, 3.657, 5.728], [3.154, 1.821, 1.236], [3.155, 1.822, 3.184], [4.732, 0.911, 3.826], [4.766, 0.926, 0.608], [3.153, 1.818, 6.416], [3.152, 1.816, 8.379], [4.732, 0.904, 8.931], [4.727, 0.872, 5.78], [1.579, 4.552, 1.264], [1.543, 4.531, 3.212], [3.149, 3.64, 3.837], [3.149, 3.646, 0.586], [1.571, 4.548, 6.389], [1.606, 4.57, 8.29], [3.146, 3.644, 8.918], [3.118, 3.656, 5.79]]}}, "superlattice_before_relaxing": {"cell_A": [[6.304, 0.0, 0.0], [-3.152, 5.459, 0.0], [0.0, 0.0, 30.942]], "symbols": ["Ga", "N", "Ga", "N", "Ga", "N", "Ga", "N", "Ga", "N", "Ga", "N", "Ga", "N", "Ga", "N", "Ga", "N", "Ga", "N", "Ga", "N", "Ga", "N", "Ga", "N", "Ga", "N", "Ga", "N", "Ga", "N", "Ga", "N", "Ga", "N", "Ga", "N", "Ga", "N", "Ga", "N", "Ga", "N", "Ga", "N", "Ga", "N", "Al", "N", "Ga", "N", "Ga", "N", "Al", "N", "Ga", "N", "Al", "N", "Ga", "N", "Ga", "N", "Ga", "N", "Ga", "N", "Ga", "N", "Al", "N", "Ga", "N", "Ga", "N", "Al", "N", "Al", "N", "Al", "N", "Ga", "N", "Ga", "N", "Al", "N", "Ga", "N", "Ga", "N", "Ga", "N", "Ga", "N"], "positions_A": [[0.0, 1.82, 1.303], [0.0, 1.82, 3.251], [1.576, 0.91, 3.905], [1.576, 0.91, 0.649], [0.0, 1.82, 6.507], [0.0, 1.82, 8.455], [1.576, 0.91, 9.109], [1.576, 0.91, 5.853], [0.0, 1.82, 11.711], [0.0, 1.82, 13.659], [1.576, 0.91, 14.313], [1.576, 0.91, 11.057], [-1.576, 4.55, 1.303], [-1.576, 4.55, 3.251], [-0.0, 3.64, 3.905], [0.0, 3.64, 0.649], [-1.576, 4.55, 6.507], [-1.576, 4.55, 8.455], [-0.0, 3.64, 9.109], [0.0, 3.64, 5.853], [-1.576, 4.55, 11.711], [-1.576, 4.55, 13.659], [-0.0, 3.64, 14.313], [0.0, 3.64, 11.057], [3.152, 1.82, 1.303], [3.152, 1.82, 3.251], [4.728, 0.91, 3.905], [4.728, 0.91, 0.649], [3.152, 1.82, 6.507], [3.152, 1.82, 8.455], [4.728, 0.91, 9.109], [4.728, 0.91, 5.853], [3.152, 1.82, 11.711], [3.152, 1.82, 13.659], [4.728, 0.91, 14.313], [4.728, 0.91, 11.057], [1.576, 4.55, 1.303], [1.576, 4.55, 3.251], [3.152, 3.64, 3.905], [3.152, 3.64, 0.649], [1.576, 4.55, 6.507], [1.576, 4.55, 8.455], [3.152, 3.64, 9.109], [3.152, 3.64, 5.853], [1.576, 4.55, 11.711], [1.576, 4.55, 13.659], [3.152, 3.64, 14.313], [3.152, 3.64, 11.057], [-0.002, 1.816, 16.87], [-0.003, 1.859, 18.773], [1.571, 0.914, 19.427], [1.538, 0.928, 16.23], [-0.001, 1.824, 22.005], [0.001, 1.781, 23.954], [1.573, 0.911, 24.555], [1.578, 0.913, 21.37], [-1.58, 4.55, 16.875], [-1.544, 4.528, 18.831], [0.002, 3.634, 19.433], [0.002, 3.601, 16.272], [-1.57, 4.547, 22.003], [-1.606, 4.571, 23.959], [0.005, 3.64, 24.55], [0.036, 3.657, 21.34], [3.154, 1.821, 16.848], [3.155, 1.822, 18.796], [4.732, 0.911, 19.438], [4.766, 0.926, 16.22], [3.153, 1.818, 22.028], [3.152, 1.816, 23.991], [4.732, 0.904, 24.543], [4.727, 0.872, 21.392], [1.579, 4.552, 16.876], [1.543, 4.531, 18.824], [3.149, 3.64, 19.449], [3.149, 3.646, 16.198], [1.571, 4.548, 22.001], [1.606, 4.57, 23.902], [3.146, 3.644, 24.53], [3.118, 3.656, 21.402], [-0.002, 1.816, 27.09], [-0.003, 1.859, 28.993], [1.571, 0.914, 29.647], [1.538, 0.928, 26.45], [-1.58, 4.55, 27.095], [-1.544, 4.528, 29.051], [0.002, 3.634, 29.653], [0.002, 3.601, 26.492], [3.154, 1.821, 27.068], [3.155, 1.822, 29.016], [4.732, 0.911, 29.658], [4.766, 0.926, 26.44], [1.579, 4.552, 27.096], [1.543, 4.531, 29.044], [3.149, 3.64, 29.669], [3.149, 3.646, 26.418]]}, "superlattice_after_relaxing": {"cell_A": [[6.304, 0.0, 0.0], [-3.152, 5.459, 0.0], [0.0, 0.0, 30.942]], "symbols": ["Ga", "N", "Ga", "N", "Ga", "N", "Ga", "N", "Ga", "N", "Ga", "N", "Ga", "N", "Ga", "N", "Ga", "N", "Ga", "N", "Ga", "N", "Ga", "N", "Ga", "N", "Ga", "N", "Ga", "N", "Ga", "N", "Ga", "N", "Ga", "N", "Ga", "N", "Ga", "N", "Ga", "N", "Ga", "N", "Ga", "N", "Ga", "N", "Al", "N", "Ga", "N", "Ga", "N", "Al", "N", "Ga", "N", "Al", "N", "Ga", "N", "Ga", "N", "Ga", "N", "Ga", "N", "Ga", "N", "Al", "N", "Ga", "N", "Ga", "N", "Al", "N", "Al", "N", "Al", "N", "Ga", "N", "Ga", "N", "Al", "N", "Ga", "N", "Ga", "N", "Ga", "N", "Ga", "N"], "positions_A": [[-0.0, 1.827, 1.299], [-0.0, 1.823, 3.249], [1.575, 0.909, 3.898], [1.574, 0.911, 0.657], [-0.0, 1.819, 6.499], [-0.0, 1.819, 8.45], [1.576, 0.91, 9.098], [1.575, 0.909, 5.849], [0.0, 1.819, 11.695], [0.0, 1.819, 13.641], [1.571, 0.911, 14.305], [1.577, 0.91, 11.048], [-1.568, 4.545, 1.293], [-1.573, 4.548, 3.245], [-0.001, 3.64, 3.904], [-0.001, 3.635, 0.598], [-1.577, 4.549, 6.499], [-1.577, 4.549, 8.45], [-0.0, 3.64, 9.098], [-0.0, 3.639, 5.853], [-1.575, 4.55, 11.701], [-1.574, 4.551, 13.652], [-0.0, 3.635, 14.298], [-0.0, 3.64, 11.049], [3.151, 1.818, 1.306], [3.151, 1.819, 3.253], [4.728, 0.908, 3.897], [4.729, 0.911, 0.659], [3.152, 1.82, 6.497], [3.152, 1.82, 8.448], [4.727, 0.91, 9.098], [4.728, 0.909, 5.848], [3.152, 1.818, 11.704], [3.152, 1.817, 13.656], [4.733, 0.911, 14.303], [4.727, 0.91, 11.049], [1.567, 4.545, 1.292], [1.572, 4.548, 3.245], [3.152, 3.641, 3.894], [3.152, 3.638, 0.665], [1.577, 4.549, 6.499], [1.576, 4.549, 8.45], [3.152, 3.639, 9.102], [3.152, 3.64, 5.846], [1.575, 4.55, 11.701], [1.574, 4.551, 13.652], [3.152, 3.641, 14.294], [3.152, 3.639, 11.053], [-0.001, 1.824, 16.883], [-0.002, 1.864, 18.782], [1.57, 0.914, 19.441], [1.538, 0.928, 16.263], [-0.0, 1.825, 22.018], [0.001, 1.782, 23.96], [1.573, 0.912, 24.56], [1.577, 0.913, 21.379], [-1.571, 4.547, 16.886], [-1.541, 4.527, 18.84], [0.003, 3.635, 19.45], [-0.0, 3.598, 16.249], [-1.569, 4.548, 22.016], [-1.606, 4.571, 23.965], [0.007, 3.641, 24.556], [0.037, 3.658, 21.351], [3.153, 1.819, 16.875], [3.155, 1.822, 18.815], [4.735, 0.911, 19.45], [4.766, 0.929, 16.259], [3.154, 1.819, 22.034], [3.152, 1.817, 23.993], [4.732, 0.904, 24.55], [4.729, 0.872, 21.399], [1.571, 4.548, 16.882], [1.541, 4.53, 18.83], [3.149, 3.642, 19.46], [3.153, 3.642, 16.238], [1.572, 4.549, 22.011], [1.607, 4.571, 23.907], [3.146, 3.645, 24.537], [3.118, 3.658, 21.409], [-0.001, 1.816, 27.089], [-0.001, 1.858, 28.985], [1.569, 0.914, 29.652], [1.538, 0.929, 26.448], [-1.58, 4.552, 27.094], [-1.544, 4.531, 29.043], [-0.001, 3.631, 29.644], [0.002, 3.602, 26.493], [3.153, 1.821, 27.072], [3.152, 1.82, 29.014], [4.734, 0.914, 29.655], [4.766, 0.926, 26.441], [1.579, 4.553, 27.101], [1.543, 4.531, 29.047], [3.152, 3.64, 29.665], [3.148, 3.646, 26.42]]}, "run_times": ["r²SCAN+rVV10 relaxation of a strained layer in VASP, 2 runs (4 to 32 atoms): 90 to 858 s each on 16 vCPUs (AMD EPYC, Intel Xeon).", "r²SCAN and HSE06 levels of a strained layer in VASP, 2 runs (4 to 32 atoms): 436 to 2,081 s each on 16 vCPUs (AMD EPYC, Intel Xeon).", "r²SCAN levels of a strained layer, without and with spin–orbit coupling, in VASP, 2 runs (4 to 32 atoms): 81 to 710 s each on 16 vCPUs (AMD EPYC).", "r²SCAN relaxation of the superlattice in VASP, 2 runs (96 atoms): 1,365 to 1,370 s each on 60 vCPUs (AMD EPYC, Intel Xeon)."]}